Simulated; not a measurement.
{"material": "amorphous SiO₂/largely crystalline HfO₂ with an oxide layer of 75% Be and 25% Mg", "family": "dipole layers between amorphous silica and largely crystalline hafnia", "design": {"dopant": "Be", "codopant": "Mg", "share": 25}, "added_cations_1e14_per_cm2": {"Be": 5.44, "Mg": 1.81}, "method": "Learned potentials made this structure. NEP89 quenched the two films, and PET-MAD relaxed them, and then, with every mass set to 25 u, melted the middle of the stack at 5000 K, held it at 3200 K for 4.5 ps, cooled it to 1400 K in 9 ps and then to 100 K, and relaxed it. r²SCAN at 500 eV (PAW, Γ point, dipole correction) then relaxed it for up to 12 steps, towards 0.12 eV/Å. Atoms tagged 0 stayed where the potentials put them, and those tagged 2 moved as one body. The undoped stacks' and crystalline oxides' values were calculated beforehand in the DFT code, with the same PAW files. A threshold shift is the vacuum step of a blank, which is the same stack with a layer of HfO₂, less this stack's.", "check_against_measurements": "This method missed its check: for six elements, differences between mean shifts were 0.32 V off, where 0.25 was allowed and predicting no change gives 0.44. That supports a large change's direction, and not its size. The other quantities are unchecked. No measured shift was compared for Be.", "limits": "There is no silicon channel, gate metal or fixed charge, and the layer was put at the interface by hand. The potentials have no explicit long-range electrostatics. PET-MAD's energies favour large dipoles more than r²SCAN's do, so it probably exaggerates differences between layers. The slab's free faces can set its gap. The melt's height is fixed by an assumed volume for each oxide, which the added thickness mostly repeats.", "note": "This is one small glass. Its step scatters from glass to glass by 0.6 to 1.2 V, depending on the layer, so only the mean of many is a prediction. A state's shares are as the DFT code divides it among the atoms, and another division would give other shares.", "zero_of_the_shifts": "The blank only adds HfO₂ to HfO₂, which should shift nothing, yet its vacuum step lies 0.26 ± 0.05 V from that of the stack with no layer, for an unknown cause. So the zero of these shifts is unsure by about that much, and those from the blank were mostly more negative than the measured ones.", "threshold_shift_of_all_cells_V": {"mean": 0.016, "standard_error": 0.08, "cells": 127, "mean_from_the_stack_with_no_layer": 0.277}, "r2SCAN": {"vacuum_step_hafnia_less_silica_eV": -3.39, "slab_gap_eV": 1.687, "highest_filled_state_shares": {"O": 0.95, "Si": 0.02, "Hf": 0.0, "Be": 0.02, "Mg": 0.01}, "lowest_empty_state_shares": {"O": 0.39, "Si": 0.0, "Hf": 0.61, "Be": 0.0, "Mg": 0.0}, "threshold_shift_V": 1.536, "largest_force_left_eV_per_angstrom": 0.139, "dopants": {"Be": {"effective_coordination_number": 3.34, "oxygen_bond_angstrom": 1.6, "share_of_its_oxygens_on_Si": 0.53, "share_of_its_oxygens_on_Hf": 0.53}, "Mg": {"effective_coordination_number": 3.15, "oxygen_bond_angstrom": 1.966, "share_of_its_oxygens_on_Si": 0.88, "share_of_its_oxygens_on_Hf": 0.12}}, "Si_O_Si_bridges": 38, "oxygens_on_one_Si": 20, "O_O_bonds": 0}, "structure_from_the_learned_potentials": {"cell_angstrom": [10.5, 10.5, 28.0], "elements": "O O O O O O O O O O Si O O Si O Si O Si Si Si O O Si O Si Si O O O O O O O O O Si Si Si Si O O O O Si Si Si Si O O O O O O Si O Si Si Si O Si Si O O O Si O O O O O O O Hf O O Hf O O O Hf Hf O Hf O Hf Hf Hf Hf O Hf O O Hf O O O Hf Hf Hf O O O O O O O O O O O O Hf Hf O Hf Hf O O O Hf O O Hf O O O O O Hf O O O O O O Hf O O Hf O O O O Hf O O Be Be O Be Mg O Be O Be Be Mg O O O", "tags": "0000001010011001100101110011100000010111111100110101001010111010101111111112112222111122112121221122222111122212112212111111212121221221221122221111111111111111", "positions_angstrom": [[5.554, 1.892, 6.378], [6.562, 4.452, 5.87], [10.26, 9.547, 7.815], [0.335, 1.472, 8.934], [4.855, 10.169, 7.742], [3.696, 0.195, 5.402], [8.566, 2.058, 11.95], [0.95, 10.071, 5.488], [1.07, 9.443, 14.647], [6.982, 8.707, 7.843], [5.445, 3.518, 6.672], [7.021, 6.402, 16.921], [5.408, 1.571, 14.251], [2.313, 3.588, 6.306], [0.058, 5.784, 8.081], [3.55, 7.337, 9.846], [10.232, 4.758, 16.178], [0.138, 5.9, 6.466], [1.889, 1.726, 8.538], [3.541, 7.266, 15.276], [4.656, 7.613, 8.647], [2.325, 6.346, 9.368], [9.566, 5.055, 14.704], [8.119, 3.725, 9.492], [2.177, 0.62, 5.862], [10.296, 10.442, 9.144], [6.766, 3.82, 13.134], [2.455, 10.297, 12.355], [4.991, 0.973, 11.416], [8.821, 9.131, 5.785], [3.919, 3.954, 6.214], [5.776, 3.847, 8.262], [0.394, 7.495, 6.116], [2.238, 0.575, 7.47], [6.264, 9.827, 5.602], [6.511, 0.649, 15.043], [7.304, 8.705, 6.23], [2.314, 10.193, 10.614], [0.806, 5.652, 9.55], [1.518, 7.799, 12.644], [8.955, 0.113, 10.069], [6.335, 5.598, 10.256], [3.181, 8.94, 10.149], [2.964, 4.603, 13.757], [7.601, 5.665, 6.312], [6.919, 4.729, 9.066], [8.728, 0.47, 11.642], [5.218, 9.033, 12.463], [7.612, 5.646, 7.934], [4.128, 6.83, 11.257], [9.173, 5.46, 5.865], [9.856, 10.472, 12.701], [2.057, 3.175, 7.853], [10.387, 9.056, 6.272], [0.815, 9.769, 10.226], [5.102, 0.3, 6.258], [5.848, 10.171, 11.444], [5.566, 8.991, 8.608], [0.362, 4.185, 10.018], [2.076, 9.061, 13.412], [8.33, 3.431, 12.745], [7.103, 7.134, 5.775], [2.144, 4.075, 15.032], [1.957, 2.213, 5.439], [0.867, 6.319, 12.415], [1.336, 4.87, 5.956], [6.028, 9.419, 10.057], [7.34, 10.273, 12.097], [2.023, 5.17, 12.57], [0.279, 6.488, 10.921], [2.635, 1.166, 9.945], [8.024, 1.152, 14.806], [5.027, 2.91, 17.047], [1.122, 10.002, 17.83], [4.675, 7.152, 18.858], [1.336, 7.238, 21.066], [8.741, 4.45, 18.676], [6.909, 3.462, 17.602], [8.336, 5.872, 22.542], [10.086, 4.573, 22.171], [4.839, 1.989, 21.069], [4.839, 5.869, 22.538], [1.15, 3.103, 16.435], [8.193, 1.736, 18.982], [9.845, 0.401, 14.633], [6.183, 5.888, 15.13], [6.584, 9.822, 22.168], [6.589, 4.576, 22.169], [0.745, 1.607, 15.199], [6.666, 0.321, 18.505], [6.585, 8.349, 20.776], [9.805, 2.336, 17.29], [1.336, 1.987, 21.07], [2.362, 7.108, 16.39], [1.335, 8.678, 22.591], [8.334, 0.62, 22.545], [0.848, 8.581, 16.518], [8.167, 8.196, 17.352], [10.084, 9.823, 22.169], [3.087, 3.098, 20.784], [10.087, 3.099, 20.783], [8.333, 8.678, 22.588], [4.84, 3.429, 22.595], [8.108, 5.755, 14.739], [3.837, 9.517, 17.756], [1.538, 4.558, 18.054], [5.453, 4.028, 15.384], [4.833, 0.62, 22.541], [10.086, 8.349, 20.779], [3.086, 8.35, 20.779], [6.168, 1.059, 16.643], [8.336, 7.237, 21.064], [3.073, 5.935, 18.483], [9.332, 3.567, 14.044], [4.835, 7.237, 21.064], [3.088, 4.573, 22.171], [10.006, 7.208, 17.026], [1.337, 5.868, 22.539], [4.656, 4.588, 18.138], [6.856, 5.277, 18.544], [1.368, 7.001, 18.948], [1.3, 1.73, 19.002], [10.315, 5.659, 18.314], [8.761, 4.644, 11.774], [8.337, 3.43, 22.595], [8.324, 6.976, 18.966], [10.084, 5.82, 20.583], [8.543, 9.812, 18.527], [8.336, 1.986, 21.071], [6.454, 9.543, 14.833], [1.336, 3.427, 22.598], [3.079, 0.571, 20.584], [4.01, 3.48, 13.239], [3.086, 5.822, 20.584], [10.082, 0.571, 20.586], [3.001, 0.62, 18.404], [4.836, 8.677, 22.592], [6.584, 0.571, 20.584], [10.067, 0.754, 18.487], [4.899, 1.575, 18.869], [1.333, 0.618, 22.543], [6.588, 5.821, 20.581], [6.589, 3.1, 20.782], [3.085, 9.824, 22.169], [10.434, 6.064, 13.739], [3.819, 5.933, 14.356], [6.12, 8.66, 13.665], [9.323, 4.082, 10.313], [3.364, 8.55, 14.303], [4.992, 7.511, 12.217], [7.0, 5.555, 11.963], [9.471, 9.469, 16.099], [8.452, 3.025, 17.974], [4.908, 7.356, 16.113], [5.514, 3.199, 13.938], [4.887, 8.33, 17.701], [3.93, 1.545, 12.81], [3.075, 2.132, 16.984], [6.116, 7.012, 13.342], [6.34, 8.974, 17.791]]}, "structure_after_r2SCAN": {"cell_angstrom": [10.5, 10.5, 28.0], "elements": "O O O O O O O O O O Si O O Si O Si O Si Si Si O O Si O Si Si O O O O O O O O O Si Si Si Si O O O O Si Si Si Si O O O O O O Si O Si Si Si O Si Si O O O Si O O O O O O O Hf O O Hf O O O Hf Hf O Hf O Hf Hf Hf Hf O Hf O O Hf O O O Hf Hf Hf O O O O O O O O O O O O Hf Hf O Hf Hf O O O Hf O O Hf O O O O O Hf O O O O O O Hf O O Hf O O O O Hf O O Be Be O Be Mg O Be O Be Be Mg O O O", "tags": "0000001010011001100101110011100000010111111100110101001010111010101111111112112222111122112121221122222111122212112212111111212121221221221122221111111111111111", "positions_angstrom": [[5.554, 1.892, 6.378], [6.562, 4.452, 5.87], [10.26, 9.547, 7.815], [0.335, 1.472, 8.934], [4.855, 10.169, 7.742], [3.696, 0.195, 5.402], [8.666, 2.139, 11.866], [0.95, 10.071, 5.488], [1.049, 9.555, 14.667], [6.982, 8.707, 7.843], [5.445, 3.518, 6.672], [7.01, 6.635, 16.643], [5.436, 1.665, 13.985], [2.313, 3.588, 6.306], [0.058, 5.784, 8.081], [3.555, 7.369, 9.838], [10.214, 4.983, 16.015], [0.138, 5.9, 6.466], [1.889, 1.726, 8.538], [3.533, 7.372, 15.054], [4.656, 7.613, 8.647], [2.348, 6.359, 9.376], [9.553, 5.188, 14.524], [8.126, 3.742, 9.508], [2.177, 0.62, 5.862], [10.296, 10.442, 9.144], [6.795, 3.898, 12.958], [2.425, 10.417, 12.305], [5.062, 1.12, 11.205], [8.821, 9.131, 5.785], [3.919, 3.954, 6.214], [5.776, 3.847, 8.262], [0.394, 7.495, 6.116], [2.238, 0.575, 7.47], [6.264, 9.827, 5.602], [6.566, 0.824, 14.814], [7.304, 8.705, 6.23], [2.299, 10.218, 10.58], [0.825, 5.685, 9.52], [1.428, 7.964, 12.561], [8.952, 0.117, 10.06], [6.303, 5.624, 10.221], [3.182, 8.983, 10.118], [2.952, 4.727, 13.594], [7.601, 5.665, 6.312], [6.919, 4.729, 9.066], [8.76, 0.539, 11.611], [5.203, 9.245, 12.452], [7.612, 5.646, 7.934], [4.132, 6.947, 11.278], [9.173, 5.46, 5.865], [9.873, 10.533, 12.689], [2.057, 3.175, 7.853], [10.387, 9.056, 6.272], [0.807, 9.773, 10.226], [5.102, 0.3, 6.258], [5.868, 10.301, 11.354], [5.566, 8.991, 8.608], [0.416, 4.224, 10.035], [1.991, 9.202, 13.362], [8.368, 3.519, 12.626], [7.103, 7.134, 5.775], [2.168, 4.288, 14.931], [1.957, 2.213, 5.439], [0.833, 6.47, 12.295], [1.336, 4.87, 5.956], [6.052, 9.393, 10.066], [7.342, 10.392, 12.075], [1.988, 5.323, 12.45], [0.244, 6.607, 10.807], [2.63, 1.201, 9.953], [8.073, 1.342, 14.625], [4.989, 3.104, 16.743], [1.108, 10.137, 17.986], [4.569, 7.417, 18.563], [1.249, 7.497, 20.731], [8.682, 4.669, 18.37], [6.847, 3.682, 17.322], [8.248, 6.131, 22.207], [9.999, 4.832, 21.836], [4.751, 2.248, 20.734], [4.751, 6.128, 22.203], [1.145, 3.278, 16.323], [8.129, 1.961, 18.653], [9.938, 0.645, 14.574], [6.168, 6.034, 14.888], [6.497, 10.08, 21.833], [6.502, 4.835, 21.834], [0.91, 1.787, 15.043], [6.584, 0.547, 18.233], [6.497, 8.608, 20.441], [9.705, 2.521, 16.925], [1.248, 2.246, 20.736], [2.385, 7.141, 16.193], [1.248, 8.937, 22.256], [8.247, 0.879, 22.211], [1.019, 8.729, 16.631], [8.094, 8.496, 17.102], [9.997, 10.082, 21.834], [3.0, 3.358, 20.45], [9.999, 3.358, 20.448], [8.246, 8.938, 22.253], [4.752, 3.688, 22.261], [8.076, 5.831, 14.526], [3.561, 9.638, 17.273], [1.458, 4.809, 17.901], [5.422, 4.162, 15.108], [4.745, 0.879, 22.206], [9.999, 8.608, 20.444], [2.999, 8.609, 20.444], [6.148, 1.283, 16.38], [8.248, 7.496, 20.729], [3.028, 6.134, 18.13], [9.371, 3.667, 13.942], [4.748, 7.496, 20.73], [3.0, 4.832, 21.836], [9.934, 7.528, 16.695], [1.25, 6.127, 22.204], [4.608, 4.822, 17.821], [6.799, 5.497, 18.233], [1.288, 7.342, 18.54], [1.198, 2.022, 18.577], [10.21, 5.913, 17.967], [8.846, 4.753, 11.707], [8.25, 3.689, 22.261], [8.27, 7.21, 18.65], [9.996, 6.079, 20.249], [8.367, 9.985, 18.43], [8.249, 2.245, 20.736], [6.63, 9.683, 14.745], [1.248, 3.686, 22.264], [2.991, 0.83, 20.25], [3.955, 3.572, 13.053], [2.999, 6.081, 20.25], [9.994, 0.83, 20.251], [2.898, 0.807, 18.102], [4.748, 8.936, 22.257], [6.496, 0.83, 20.25], [9.939, 0.881, 18.09], [4.816, 1.748, 18.582], [1.246, 0.878, 22.208], [6.5, 6.08, 20.246], [6.502, 3.359, 20.447], [2.997, 10.083, 21.834], [10.406, 6.22, 13.613], [3.864, 6.057, 14.137], [6.249, 8.854, 13.528], [9.369, 4.121, 10.25], [3.316, 8.676, 14.161], [5.014, 7.715, 12.147], [7.124, 5.714, 11.842], [9.64, 10.022, 16.311], [8.394, 3.236, 17.651], [4.895, 7.521, 15.882], [5.502, 3.298, 13.677], [4.772, 8.551, 17.338], [3.878, 1.663, 12.517], [3.066, 2.327, 16.734], [6.21, 7.217, 13.183], [6.206, 9.218, 17.513]]}, "run_times": ["melt and quench of 2 cells with the learned potential PET-MAD, 64 runs (160 atoms): 1,995 to 9,053 s each on 4 vCPUs (AMD EPYC, Intel Xeon).", "r²SCAN relaxation, 128 runs (160 atoms): 138 to 1,126 s each on 16 vCPUs (AMD EPYC, Intel Xeon).", "HSE06 single point, 4 runs (160 atoms): 583 to 738 s each on 16 vCPUs (Intel Xeon)."]}